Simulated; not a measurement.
{"formula": "InAsS4", "space_group": "I-4", "property": "Seebeck coefficient against doping and temperature", "of": {"carriers": "electrons"}, "method": {"name": "Boltzmann equation at a constant relaxation time, on HSE06's bands with spin–orbit coupling, as our own script fitted them to its levels and r²SCAN's", "program": "The DFT code and BoltzTraP2 26.3.1", "known_error": "In our only tests with gaps over 1 eV in r²SCAN, on three oxides and TiCoSb, whose gaps reach 2.2 eV, it fell short of all 14 measured coefficients, typically by a third."}, "notes": ["BoltzTraP2 interpolated the bands from 264 k-points that symmetry leaves distinct, and misses further points near the edges by about 1 meV.", "Each mass is that of one parabolic band with as many electrons and the same conductivity or Seebeck coefficient.", "The values without an axis are for grains of all orientations side by side.", "While one sign of carrier conducts, the coefficient depends on how the relaxation time changes with energy, and not on its length. The second set of values has scattering in proportion to the density of states, which in doped crystals missed measurements by more, nearly always falling short, and sometimes had the wrong sign.", "Doping only moves the Fermi level in the static crystal's bands, which is crude at 10²¹ per cm³. Phonon drag and polarons are left out, and whether the crystal can be so doped or so heated isn't calculated.", "The remaining notes are on the crystal's structure and ground state.", "The gap in r²SCAN+rVV10 is typically 20 to 30% too narrow, by our tests."], "caution": "Some of these results are doubtful; see the notes after them.", "values": {"net_doping_per_cm3": [1e+18, 1e+19, 1e+20, 1e+21], "seebeck_coefficient_microvolt_per_K": {"300 K": [-465, -271, -104, -32], "600 K": [-558, -362, -177, -73], "900 K": [-624, -426, -238, -107]}, "seebeck_coefficient_with_scattering_by_density_of_states_microvolt_per_K": {"300 K": [-413, -222, -67, 17], "600 K": [-501, -304, -122, 11], "900 K": [-554, -356, -166, -11]}, "seebeck_coefficient_by_axis_microvolt_per_K": {"a": {"300 K": [-466, -271, -104, -33], "600 K": [-558, -361, -177, -78], "900 K": [-625, -428, -240, -114]}, "c": {"300 K": [-465, -270, -104, -31], "600 K": [-559, -362, -178, -66], "900 K": [-622, -425, -235, -97]}}, "conductivity_over_relaxation_time_1e18_per_ohm_m_s": {"300 K": [0.034, 0.34, 3.2, 21], "600 K": [0.031, 0.31, 2.9, 19], "900 K": [0.027, 0.27, 2.5, 17]}, "conductivity_over_relaxation_time_by_axis_1e18_per_ohm_m_s": {"a": {"300 K": [0.029, 0.29, 2.7, 18], "600 K": [0.027, 0.26, 2.5, 17], "900 K": [0.023, 0.23, 2.2, 15]}, "c": {"300 K": [0.044, 0.44, 4.1, 28], "600 K": [0.04, 0.4, 3.8, 25], "900 K": [0.034, 0.34, 3.2, 22]}}, "fermi_level_above_the_conduction_band_bottom_eV": {"300 K": [-0.08, -0.01, 0.09, 0.35], "600 K": [-0.21, -0.09, 0.06, 0.32], "900 K": [-0.37, -0.19, 0.0, 0.27]}, "conductivity_mass_in_electron_masses": {"300 K": [0.83, 0.83, 0.88, 1.3], "600 K": [0.91, 0.91, 0.96, 1.5], "900 K": [1.1, 1.1, 1.1, 1.6]}, "seebeck_mass_in_electron_masses": {"300 K": [0.8, 0.8, 0.81, 1.1], "600 K": [0.83, 0.83, 0.85, 1.3], "900 K": [0.92, 0.92, 0.95, 1.3]}, "highest_power_factor_over_relaxation_time_1e10_W_per_m_K2_s": {"300 K": 3.6, "600 K": 10, "900 K": 20}, "doping_at_that_power_factor_per_cm3": {"300 K": 6e+19, "600 K": 1e+21, "900 K": 1e+21}, "seebeck_coefficient_at_that_power_factor_microvolt_per_K": {"300 K": -134, "600 K": -73, "900 K": -107}, "with_a_coefficient_of_at_least_100_microvolt_per_K": {"highest_power_factor_over_relaxation_time_1e10_W_per_m_K2_s": {"600 K": 9.7}, "doping_at_that_power_factor_per_cm3": {"600 K": 2e+20}, "seebeck_coefficient_at_that_power_factor_microvolt_per_K": {"600 K": -136}}, "gap_of_these_bands_eV": 2.93}, "structure": {"cell": {"a": 5.703, "c": 9.33}, "sites": [["In", "2a", 0, 0, 0], ["As", "2c", 0, 0.5, 0.25], ["S", "8g", 0.2063, 0.2518, 0.3744]], "relaxed_in": "r²SCAN+rVV10", "starting_structure": "a calculated one from the Alexandria database"}, "ground_state": {"method": "r²SCAN+rVV10", "program": "dft", "energy_above_hull_meV_per_atom": 84, "magnetic_order": "none"}, "notes_on_the_results": {"notes": ["The bands are r²SCAN's, corrected by a fit to HSE06's own levels at 56 k-points. Near the edges the fit misses a point that is left out of it by about 2 meV, on average.", "The bands have a gap of 2.93 eV, against a gap of 2.16 eV in r²SCAN with spin–orbit coupling.", "Within 0.3 eV of their bottom, the conduction bands have minima at the zone-boundary point k = (0, 0, 1) (one valley). Here k is in the reciprocal axes of the conventional cell. Valleys with a barrier of under 15 meV between them count as one.", "The highest power factor is sought among the dopings of 10¹⁷ to 10²¹ per cm³ that give the coefficient the carriers' own sign, and leave the Fermi level within 0.5 eV of the gap. At 600 and 900 K it is still rising at one of those limits. At 600 K its coefficient is under 100 μV/K in size, so the carriers' own conduction of heat would leave a poor thermoelectric."]}, "run_times": {"this_property": ["r²SCAN single point, 2 runs (6 atoms): 6 s (4×4×4 k-mesh) and 8 s (245 k-points) on 4 vCPUs.", "r²SCAN single point with band energies, 2 runs (6 atoms, 4×4×4 k-mesh): 6 s (bands at 18 k-points) and 12 s (bands at 81 k-points) on 4 vCPUs (Intel Xeon 6975P-C).", "r²SCAN+SOC single point with band energies, 3 runs (6 atoms, 4×4×4 k-mesh): from 8 s (bands at 31 k-points) to 23 s (bands at 233 k-points) on 16 vCPUs (AMD EPYC), summing to 40 s.", "r²SCAN+SOC single point with band energies, 3 runs (6 atoms, 4×4×4 k-mesh): from 12 s (bands at 4 k-points) to 17 s (bands at 23 k-points) on 4 vCPUs (AMD EPYC), summing to 43 s.", "Gaussian-process model of a hybrid's correction to the bands, 3 runs: 2 s each on 4 vCPUs (AMD EPYC), summing to 6 s.", "HSE06+SOC single point with band energies, 2 runs (6 atoms, 32 k-points, light settings): 46 s (bands at 20 k-points) and 69 s (bands at 28 k-points) on 16 vCPUs (AMD EPYC).", "BoltzTraP2, band interpolation and Boltzmann transport (6 atoms, 16 bands, 264 irreducible k-points): 10 s on 4 vCPUs (AMD EPYC).", "BoltzTraP2, band interpolation and search for valleys (6 atoms, 16 bands, 264 irreducible k-points): 4 s on 4 vCPUs (AMD EPYC).", "Together these used 48 vCPU-minutes."]}}